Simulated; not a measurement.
{"formula": "Sr2CrZrO6", "space_group": "I4/m", "property": "infrared spectrum", "method": {"name": "r²SCAN+U (U = 1 eV on Cr), from the harmonic vibrations at Γ and the Born charges, with those charges from Berry phases, and with the electronic permittivity in HSE06", "program": "dft", "known_error": "In our tests of r²SCAN on 200 measured infrared and Raman lines of 41 crystals, half of the frequencies were within 1.6% and nine in ten within 7%, soft ones worst, but no intensity was compared with a measurement; none of those tests was on a magnet."}, "notes": ["In our tests HSE06's electronic permittivity was 5% below the measured one in MnO, and 7 to 25% below PBEsol+U's in four oxides.", "By symmetry, the optical modes are 3Ag + 3Bg + 3Eg, seen in Raman spectra alone; 4Au + 5Eu, seen in infrared spectra alone; and Bu, seen in neither.", "Only a few kinds of bond are examined in naming a mode's motion, so it may also stretch others.", "The magnetic order has less symmetry than the atoms, and the modes are averaged over its domains, so any splitting that it causes is left out.", "The lines are at their harmonic, transverse frequencies. Stability away from Γ wasn't calculated. Intensities are areas, averaged over directions and for a mole of the formula as it's written. A relative one has the largest as 100, and is null where symmetry forbids the line. Brackets give the direction of the field that is absorbed. Only the main shares of the kinetic energy are given.", "The remaining notes are on the crystal's structure and ground state.", "r²SCAN+U can choose the wrong magnetic order, or give one to a crystal that really has none.", "With a U, an order of the d orbitals can distort a crystal far more than it really does."], "caution": "The crystal's structure or ground state is in some doubt; see the notes after the results.", "structure": {"cell": {"a": 5.556, "c": 8.095}, "sites": [["Sr", "4d", 0, 0.5, 0.25], ["Cr", "2a", 0, 0, 0], ["Zr", "2b", 0, 0, 0.5], ["O", "4e", 0, 0, 0.2442], ["O", "8h", 0.201, 0.2748, 0]], "relaxed_in": "r²SCAN+U (U = 1 eV on Cr)", "starting_structure": "a calculated one from the Materials Project"}, "values": {"infrared_active_lines": 9, "strongest_line_cm-1": 179, "its_intensity_km_per_mol": 4844, "total_intensity_km_per_mol": 16427, "highest_polar_longitudinal_frequency_cm-1": 788, "lines": [{"frequency_cm-1": 64, "symmetry": "Eg", "relative_intensity": null, "raman_active": true, "kinetic_energy": "O 92%"}, {"frequency_cm-1": 137, "symmetry": "Eu (⊥ c)", "relative_intensity": 38, "raman_active": false, "kinetic_energy": "Sr 53%, O 36%"}, {"frequency_cm-1": 139, "symmetry": "Eg", "relative_intensity": null, "raman_active": true, "kinetic_energy": "Sr 91%"}, {"frequency_cm-1": 145, "symmetry": "Bg", "relative_intensity": null, "raman_active": true, "kinetic_energy": "Sr 100%"}, {"frequency_cm-1": 168, "symmetry": "Au (∥ c)", "relative_intensity": 6, "raman_active": false, "kinetic_energy": "Sr 58%, O 20%"}, {"frequency_cm-1": 175, "symmetry": "Ag", "relative_intensity": null, "raman_active": true, "kinetic_energy": "O 100%"}, {"frequency_cm-1": 179, "symmetry": "Eu (⊥ c)", "relative_intensity": 100, "raman_active": false, "kinetic_energy": "O 54%, Zr 30%"}, {"frequency_cm-1": 280, "symmetry": "Eu (⊥ c)", "relative_intensity": 23, "raman_active": false, "kinetic_energy": "O 80%, Zr 19%"}, {"frequency_cm-1": 290, "symmetry": "Au (∥ c)", "relative_intensity": 32, "raman_active": false, "kinetic_energy": "Zr 57%, O 42%"}, {"frequency_cm-1": 304, "symmetry": "Bu", "relative_intensity": null, "raman_active": false, "kinetic_energy": "O 100%"}, {"frequency_cm-1": 387, "symmetry": "Eu (⊥ c)", "relative_intensity": 23, "raman_active": false, "kinetic_energy": "Cr 70%, Zr 23%"}, {"frequency_cm-1": 396, "symmetry": "Au (∥ c)", "relative_intensity": 24, "raman_active": false, "kinetic_energy": "Cr 77%, O 18%", "motion": "stretches Cr–O"}, {"frequency_cm-1": 415, "symmetry": "Eg", "relative_intensity": null, "raman_active": true, "kinetic_energy": "O 100%"}, {"frequency_cm-1": 437, "symmetry": "Bg", "relative_intensity": null, "raman_active": true, "kinetic_energy": "O 100%"}, {"frequency_cm-1": 515, "symmetry": "Bg", "relative_intensity": null, "raman_active": true, "kinetic_energy": "O 100%", "motion": "stretches Cr–O"}, {"frequency_cm-1": 533, "symmetry": "Eu (⊥ c)", "relative_intensity": 68, "raman_active": false, "kinetic_energy": "O 99%", "motion": "stretches Cr–O"}, {"frequency_cm-1": 533, "symmetry": "Au (∥ c)", "relative_intensity": 26, "raman_active": false, "kinetic_energy": "O 98%", "motion": "stretches Cr–O"}, {"frequency_cm-1": 589, "symmetry": "Ag", "relative_intensity": null, "raman_active": true, "kinetic_energy": "O 100%", "motion": "stretches Cr–O"}, {"frequency_cm-1": 814, "symmetry": "Ag", "relative_intensity": null, "raman_active": true, "kinetic_energy": "O 100%", "motion": "stretches Cr–O"}]}, "ground_state": {"method": "r²SCAN+U", "program": "dft", "energy_above_hull_meV_per_atom": 25, "magnetic_order": "antiferromagnetic"}, "notes_on_the_results": {"notes": ["The Born charges, as means over directions and each element's atoms, are 2.51 for Sr, 5.94 for Cr, 6.80 for Zr and −2.96 for O. A line's dipole needn't follow from the mean Born charges, since their principal values run from 4.49 to 6.67 for Cr and from −5.50 to −1.67 for O.", "The remaining notes are on the crystal's structure and ground state.", "The crystal's relaxation began in space group I4/mmm with 10 atoms in the primitive cell, and didn't keep that symmetry.", "Against the structure on which the magnetic orders were first compared, the lowest one's relaxation strains the crystal by up to 1.6% and shifts atoms by up to 0.21 Å.", "In our tests on oxides of tetravalent or pentavalent Cr, so narrow a gap in r²SCAN with a U was typically a quarter of HSE06's. So it may be several times too narrow, though the only one that we could set against measurement was too wide."]}, "run_times": {"this_property": ["r²SCAN+U finite-difference Γ-point phonons with their ground state (20 atoms, 150 k-points, spin-polarised): 34 min on 16 vCPUs (Intel Xeon).", "r²SCAN+U single point with Berry-phase polarisation, 31 runs (20 atoms, 245 k-points, spin-polarised): 17 s to 2.9 min each on 16 vCPUs, summing to 43 min.", "HSE06 single point (20 atoms, 36 k-points, spin-polarised): 19 min on 16 vCPUs (Intel Xeon).", "HSE06 DFPT permittivity and Born charges with their ground state (20 atoms, 36 k-points, further k-points of its own for the field's response, spin-polarised): 35 min on 32 vCPUs (Intel Xeon).", "Together these used 44 vCPU-hours."]}}